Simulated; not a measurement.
{"formula": "Cu2TiF8", "space_group": "C2/m", "property": "magnetic ordering temperature, exchange couplings and magnons", "method": {"name": "r²SCAN+U (U = 3 eV on Cu and 1.4 eV on Ti) fit to collinear orders' energies, with a classical Monte Carlo", "program": "The DFT code and UppASD 6.0.2", "known_error": "Our tests had too few crystals with such spins to give its error."}, "notes": ["These values belong to the calculated collinear order, which may well not be the real one, and another order would have others.", "The couplings are from the energies of collinear orders, with the relaxed crystal held. 19 runs were made, in cells of up to 22 atoms. The k-meshes have 32 to 64 points.", "The Curie–Weiss temperature is much rougher than an ordering temperature, and can have the wrong sign where couplings compete.", "With the same couplings, quantum spins S would have mean-field and Curie–Weiss temperatures (S + 1)/S times as large as these classical ones.", "With a U the couplings and magnons may still be too strong. Classical spins order too low, which can hide that in the temperature.", "The remaining notes are on the crystal's structure and ground state.", "In our tests on five chlorides and bromides, the gap in r²SCAN with a U was up to 1.5 eV too narrow. We have tested no fluoride, whose gap may be several eV too narrow.", "r²SCAN+U can choose the wrong magnetic order, or give one to a crystal that really has none."], "caution": "The crystal's structure or ground state is in some doubt; see the notes after the results.", "values": {"neel_temperature_K": null}, "structure": {"cell": {"a": 8.743, "b": 6.707, "c": 4.447, "beta": 92.38}, "sites": [["Cu", "4i", 0.3816, 0, 0.7397], ["Ti", "2a", 0, 0, 0], ["F", "4i", 0.1656, 0, 0.7385], ["F", "4i", 0.4057, 0, 0.2523], ["F", "8j", 0.1037, 0.1979, 0.2227]], "relaxed_in": "r²SCAN+U (U = 3 eV on Cu and 1.4 eV on Ti)", "starting_structure": "a calculated one from the Alexandria database"}, "ground_state": {"method": "r²SCAN+U", "program": "dft", "energy_above_hull_meV_per_atom": 45, "magnetic_order": "antiferromagnetic", "kind_of_order_is_decided_in_this_method": false}, "notes_on_the_results": {"notes": ["Without a U, this fit gave KCuF₃ five times its measured temperature, so with spins on Cu none of the figures below is given as a value.", "They are fitted to E = −Σ J e·e over pairs of unit vectors, so a positive J favours parallel spins. There are 10 couplings, out to 7.2 Å, which take in those of longer bonds. Of the couplings, 1 is too small to tell from none, and taken as none. The fit has no separate term for 2 bonds within that reach, the shortest at 6.98 Å, so their couplings are either missing or taken in by others. The fit misses the energies by 0.00 meV per spin, where those energies span 1.2 meV per spin. The spins are Cu 1.0 μB, by the orders' net moments.", "The chief couplings in meV, each with the first atom's number of such neighbours and how their spins lie: Cu–Cu +0.41 (1 at 3.04 Å, parallel), +0.40 (1 at 3.04 Å, parallel), 0.00 (2 at 4.45 Å, parallel), 0.00 (2 at 4.55 Å, half opposed), −0.08 (2 at 4.73 Å, half opposed), +0.02 (4 at 5.51 Å, half opposed), −0.02 (2 at 6.71 Å, opposed), −0.01 (1 at 6.92 Å, opposed), −0.38 (1 at 7.15 Å, opposed).", "All of one atom's couplings add up to: Cu +1.23 meV. In such a sum each counts as positive where it favours this order. In the model, parallel spins lie 0.48 meV per spin above this order, with the structure held.", "In the model this order is stable against every small turn, so no spiral, canting or other order lies lower.", "In a classical Monte Carlo (UppASD) it orders at 2.4 K, against 4.8 K in mean field. The Curie–Weiss temperature is +1.1 K for these classical spins.", "Magnons, by UppASD's linear spin-wave theory without anisotropy: their band is 4.3 meV wide, and long waves travel at 0.98 km/s in the fastest direction and 0.24 in the slowest.", "The remaining notes are on the crystal's structure and ground state.", "The magnetic order is undecided, since the lowest states are too close to rank with confidence.", "The gap depends on the order: in r²SCAN+U and on the same k-points, another state, with a net moment of 2.0 μB per formula unit, has a gap that is 0.27 eV narrower."]}, "run_times": {"this_property": ["r²SCAN+U single point, 6 runs (22 atoms, spin-polarised): from 9 s (32 k-points) to 12 s (36 k-points) on 16 vCPUs (AMD EPYC), summing to 66 s.", "r²SCAN+U single point, 13 runs (spin-polarised): from 12 s (11 atoms, 64 k-points) to 33 s (22 atoms, 32 k-points) on 4 vCPUs (AMD EPYC), summing to 5.2 min.", "UppASD, classical Heisenberg Monte Carlo temperature scan with the model's ground state and spin waves (4 spins and 32 couplings per cell, supercells of some thousands of spins): 42 s on 16 vCPUs (AMD EPYC).", "Together these used 50 vCPU-minutes."]}}